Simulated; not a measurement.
{"formula": "YAu4Sn", "space_group": "P6/mmm", "property": "Mössbauer parameters", "of": {"nucleus": "119Sn"}, "method": {"name": "r²SCAN", "program": "our DFT code", "known_error": "In our tests its isomer shifts missed 27 measured ones by 0.12 mm/s on average, and its splittings were typically a quarter off, and too large for tin(II)."}, "notes": ["The parameters are for atoms at rest. Velocities are for the γ ray of 23.87 keV. The splitting has the sign of eQVzz, for the excited level's tabulated quadrupole moment Q of −132 mb (Stone, IAEA, INDC(NDS)-0833, 2021).", "The isomer shift is against CaSnO₃ or SnO₂, from the density at the nucleus by a straight line that is fitted to the measured shifts of 27 sites. How well it ranks similar crystals hasn't been tested.", "Spin–orbit coupling is left out, which can move the gradients at and beside Au and Sn. In our tests it moved some heavy elements' by next to nothing, and Bi's in Bi₂Se₃ by over half."], "structure": {"cell": {"a": 4.763, "c": 6.334}, "sites": [["Y", "1a", 0, 0, 0], ["Au", "4h", "1/3", "2/3", 0.2471], ["Sn", "1b", 0, 0, 0.5]], "relaxed_in": "r²SCAN", "starting_structure": "a calculated one from the Alexandria database"}, "values": {"sites": {"Sn": {"isomer_shift_mm_per_s": 2.46, "quadrupole_splitting_mm_per_s": 1.79, "Vzz_1e21_V_per_m2": -21.5, "asymmetry": 0, "Vzz_axis": "along c (towards a neighbouring Y)"}}}, "ground_state": {"method": "r²SCAN", "program": "our DFT code", "energy_above_hull_meV_per_atom": 81, "magnetic_order": "none"}, "repeats": [{"of": "a Mössbauer calculation", "report": ["Mössbauer parameters of ¹¹⁹Sn, by VASP in r²SCAN, for the crystal at rest and without moments. Every atom is held where it was in our DFT code's calculation of the quadrupole splitting.", "Sn: quadrupole splitting +1.80 mm/s, from Vzz = −21.7 along c (towards a neighbouring Y) and η = 0.", "Vzz is in 10²¹ V/m², and the splitting is for Q = −132 mb.", "Spin–orbit coupling is left out, which can move the gradients at and beside Au and Sn.", "By ABINIT in r²SCAN, with every atom held where it was in our DFT code's calculation, the isomer shift of ¹¹⁹Sn is +2.45 mm/s at Sn. ABINIT freezes the core electrons, so it has a straight-line calibration of its own, which misses 27 measured sites by 0.12 mm/s on average.", "ABINIT's shift is for our DFT code's structure, and comes from a line of its own, fitted to nearly the same measured crystals. The number of sites follows from the structure, which the repeat holds, so it isn't checked."]}], "notes_on_the_results": {"notes": ["By Löwdin's projections, Sn's valence shell holds 1.67 s and 2.89 p electrons, of which the p orbital along the axis of Vzz holds 1.10 electrons, and the two across it 0.89 each on average. These counts move charge from anions to cations, so they compare only between sites with like neighbours, and to about 0.03 electron. In our tests such counts followed large changes of a gradient, but not always those of about 10%. In a few test crystals an s electron was worth about +3.6 mm/s of shift, and a p electron −0.4."]}, "run_times": {"this_property": ["Our DFT code, r²SCAN single point with electric field gradients, 2 runs (6 atoms): 19 s (1,960 k-points) and 27 s (3,757 k-points) on 4 vCPUs (AMD EPYC).", "Our DFT code, r²SCAN single point (6 atoms, 968 k-points): 13 s on 4 vCPUs (AMD EPYC).", "Together these used 3.9 vCPU-minutes."]}}